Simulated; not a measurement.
{"formula": "AuAlTe2", "space_group": "P1", "property": "effective masses", "method": {"name": "r²SCAN+rVV10 without spin–orbit coupling or phonons, as the bare bands' conductivity masses, averaged over each edge's carriers at 300 K", "program": "The DFT code and BoltzTraP2 26.3.1", "known_error": "In our tests against HSE06 with spin–orbit coupling, r²SCAN's mean masses were 8% off for the electrons of 12 semiconductors and 13% off for the holes of nine, which were mostly too light."}, "notes": ["A carrier's mass is the harmonic mean over directions.", "The distance to the next band is the least at one k-point, among the states within 0.1 eV of the edge.", "Spin–orbit coupling on its heavy atoms can change the masses markedly.", "Coordinates of k are in the reciprocal axes of the conventional cell.", "The remaining notes are on the crystal's structure and ground state.", "Without spin–orbit coupling, a narrow gap in r²SCAN+rVV10 of a compound of Sb, Te, Hg or Tl can be too wide as well as too narrow."], "structure": {"cell": {"a": 6.104, "b": 6.203, "c": 6.497, "alpha": 84.17, "beta": 87.1, "gamma": 90.33}, "sites": [["Au", "1a", 0, 0, 0], ["Au", "1a", 0.3577, 0.4255, 0.8687], ["Al", "1a", 0.3966, 0.0559, 0.4142], ["Al", "1a", 0.4071, 0.0209, 0.9009], ["Te", "1a", 0.1202, 0.3205, 0.2197], ["Te", "1a", 0.1418, 0.7823, 0.6772], ["Te", "1a", 0.6156, 0.7958, 0.1842], ["Te", "1a", 0.6692, 0.2647, 0.626]], "relaxed_in": "r²SCAN+rVV10", "starting_structure": "a calculated one from the Alexandria database"}, "values": {"electron_mass_mₑ": 0.57, "electron_masses_by_direction_mₑ": {"at 4° from [011]": 0.36, "at 23° from [11−1]": 0.65, "at 8° from [1−11]": 0.98}, "electron_density_of_states_mass_mₑ": 0.72, "effective_density_of_conduction_states_at_300_K_per_cm3": 1.5e+19, "conduction_bottom_at": "Γ", "distance_to_the_next_conduction_band_eV": 0.19, "hole_mass_mₑ": 0.43, "hole_masses_by_direction_mₑ": {"at 14° from [110]": 0.27, "at 8° from [1−10]": 0.36, "at 7° from c": 1.9}, "hole_density_of_states_mass_mₑ": 0.52, "effective_density_of_valence_states_at_300_K_per_cm3": 9.5e+18, "valence_top_at": "zone-boundary point k = (0.5, 0.5, 0.5)", "distance_to_the_next_valence_band_eV": 0.52}, "ground_state": {"method": "r²SCAN+rVV10", "program": "dft", "energy_above_hull_meV_per_atom": 56, "magnetic_order": "none"}, "notes_on_the_results": {"notes": ["The remaining notes are on the crystal's structure and ground state.", "Another structure of this formula, one from OQMD in space group Ibam, lies 49 meV per atom below the crystal."]}, "run_times": {"this_property": ["r²SCAN+rVV10 single point with band energies, 5 runs (8 atoms, 36 k-points): from 11 s (bands at 114 k-points) to 15 s (bands at 320 k-points) on 16 vCPUs (AMD EPYC), summing to 67 s.", "BoltzTraP2, band interpolation and Boltzmann transport (8 atoms, 4 bands, 634 irreducible k-points): 9 s on 4 vCPUs (AMD EPYC).", "Together these used 18 vCPU-minutes."]}}